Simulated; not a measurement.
{"formula": "Nb2MoCo", "space_group": "P4/mmm", "property": "Bader charges", "method": {"name": "r²SCAN, with Bader's analysis of the density", "program": "our DFT code", "known_error": "In our tests on over 100 crystals, our DFT code's and VASP's mean charges of an element differed by 0.01 e in the median, and by about 0.3 e at most, in perchlorates, where our DFT code's match a calculation with all the electrons."}, "notes": ["A Bader charge is not an oxidation state: in a salt it's usually smaller, and in an alloy it also counts how the atoms share the space.", "Our own script averages the atoms' charges, and gives any maximum of the density on a bond between two like atoms of a non-metal or metalloid to those atoms.", "Electrons between the atoms, as in an electride, count as an atom's unless the density has a maximum there.", "The remaining notes are on the crystal's structure and ground state.", "r²SCAN puts the magnetic metals Cr, Fe and Co too low in energy beside many of their compounds, so one that has been made can seem unstable, most of all where that element is among its competing phases.", "r²SCAN can give a metal moments that are too large, or that the real one lacks, and can choose the wrong order."], "structure": {"cell": {"a": 4.443, "c": 3.182}, "sites": [["Nb", "2e", 0, 0.5, 0.5], ["Mo", "1a", 0, 0, 0], ["Co", "1c", 0.5, 0.5, 0]], "relaxed_in": "r²SCAN", "starting_structure": "a calculated one from the Alexandria database"}, "values": {"mean_charges_e": {"Nb": 0.72, "Mo": -0.64, "Co": -0.8}, "mean_basin_volumes_Å3": {"Nb": 14.9, "Mo": 17.9, "Co": 15.2}}, "ground_state": {"method": "r²SCAN", "program": "our DFT code", "energy_above_hull_meV_per_atom": 29, "magnetic_order": "ferromagnetic"}, "run_times": {"this_property": ["Our DFT code, r²SCAN single point with Bader charges (4 atoms, 3,328 k-points, spin-polarised): 89 s on 4 vCPUs (Intel Xeon)."]}}